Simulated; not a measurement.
{"formula": "Ba2SiO4", "space_group": "Pnma", "property": "relaxed structure and formation energy", "method": {"name": "r²SCAN", "program": "dft", "known_error": "On oxides and halides in our tests, it missed measured formation enthalpies by 0.07 eV per atom and volumes by 1% on average. Its competing phases and elements may have used any of our builds. Put on one zero, their energies agreed within 0.13 meV per atom in nine of ten, but about one magnetic run in fifty ended in another state."}, "notes": ["A learned potential took the relaxation's first steps, and DFT finished it. No distortion of lower symmetry was looked for, except any that an order of spins or orbitals brings, so the crystal may be unstable against one.", "The hull is built from a list of measured and predicted phases of these elements, in the same method. Most of those were relaxed by a learned potential and then loosely by DFT, which in a few left the potential's cell as it was.", "A label such as Ba1 counts that element's sites, in the structure's order.", "The formation energy is relative to bcc Ba, diamond Si and O₂ molecules.", "The gap in r²SCAN is typically 20 to 30% too narrow, by our tests."], "structure": {"cell": {"a": 7.521, "b": 5.802, "c": 10.257}, "sites": [["Ba", "4c", 0.0086, 0.25, 0.1943], ["Ba", "4c", 0.339, 0.25, 0.9155], ["Si", "4c", 0.272, 0.25, 0.5794], ["O", "4c", 0.1941, 0.25, 0.4291], ["O", "4c", 0.4885, 0.25, 0.584], ["O", "8d", 0.1928, 0.0189, 0.6498]], "relaxed_in": "r²SCAN", "before_relaxation": {"source": "a guess, made by putting other elements into another crystal's structure, and relaxing or resizing it with learned potentials", "space_group": "P2_1/c", "cell": {"a": 5.837, "b": 7.519, "c": 11.664, "beta": 118.66}, "sites": [["Ba", "4e", 0.0462, 0.0035, 0.3051], ["Ba", "4e", 0.3293, 0.1613, 0.0829], ["Si", "4e", 0.333, 0.7264, 0.0809], ["O", "4e", 0.1661, 0.6887, 0.6472], ["O", "4e", 0.2048, 0.6896, 0.4321], ["O", "4e", 0.3182, 0.5101, 0.0805], ["O", "4e", 0.3636, 0.2067, 0.8408]]}}, "values": {"formation_energy_eV_per_atom": -3.264, "energy_above_hull_meV_per_atom": 0, "cohesive_energy_eV_per_atom": 6.14, "band_gap_eV": 5.4, "gap_is_direct": true, "least_direct_gap_eV": 5.4, "density_g_per_cm3": 5.44, "volume_Å3_per_atom": 15.99, "magnetic_order": "none", "dimensions_of_bonding": 3, "is_polar": false, "nearest_neighbours_Å": {"Si–O": 1.63, "Ba–O": 2.64}, "neighbours": {"Ba1": "9 O at 2.68 to 3.11 Å", "Ba2": "10 O at 2.64 to 3.23 Å [1 more O at 3.58 Å]", "Si": "4 O (3 at 1.63 and 1 at 1.65 Å) [SiO₄ tetrahedron]", "O1": "1 Si at 1.65 Å and 5 Ba at 2.68 to 3.11 Å", "O2": "1 Si at 1.63 Å and 4 Ba (1 at 2.64, 1 at 2.86 and 2 at 3.11 Å)", "O3": "1 Si at 1.63 Å and 5 Ba at 2.70 to 3.23 Å"}, "shortest_distances_of_other_pairs_Å": {"Ba–Si": 3.26, "Ba–Ba": 3.79}, "lowest_mixture_of_other_formulas": [{"formula": "Ba3SiO5", "space_group": "I4/mcm", "share_of_atoms": 0.643, "formation_energy_eV_per_atom": -3.157, "structure_is_from": "the Materials Project"}, {"formula": "BaSiO3", "space_group": "C2/c", "share_of_atoms": 0.357, "formation_energy_eV_per_atom": -3.243, "structure_is_from": "the Materials Project"}], "energy_above_that_mixture_meV_per_atom": -76}, "measured": ["Measured: density 5.4 g/cm³.", "Measured: formation enthalpy -2287.8 kJ/mol (298 K).", "Measured: formation enthalpy -2272.3 kJ/mol (orthorhombic, 298 K).", "Measured: formation enthalpy -2284.9 kJ/mol (298 K).", "Measured: volume 15.84 Å³/atom (diffraction)."], "notes_on_the_results": {"notes": ["The crystal's relaxation began in space group P2_1/c with 28 atoms in the primitive cell, and ended within 0.03 Å of the higher symmetry of space group Pnma.", "Through its 9 O, Ba1 shares faces with 8 Ba, edges with 2 Ba and 3 Si, and corners with 5 Ba and 3 Si. Through its 10 O, Ba2 shares faces with 8 Ba and 1 Si, edges with 2 Ba and 3 Si, and corners with 9 Ba and 1 Si. Through its 4 O, Si shares a face with 1 Ba, edges with 6 Ba, and corners with 4 Ba.", "No other structure of this formula was found to lie lower.", "The relaxed crystal is itself among the listed phases, one from the Materials Project, and the Materials Project or the COD lists a sample in that entry's space group, which needn't be the relaxed crystal's.", "No moments survive from a start with parallel spins.", "The band gap is direct, at Γ."]}, "run_times": {"relaxation_and_ground_state": ["The learned potential PET-MAD, first guess at the structure, which DFT may not use (28 atoms): 18 s on 4 vCPUs (AMD EPYC).", "r²SCAN single point (28 atoms, 24 k-points, spin-polarised): 8 s on 16 vCPUs (AMD EPYC).", "r²SCAN relaxation, 3 runs (28 atoms): from 8 s (24 k-points, 5 steps) to 14 s (90 k-points, 2 steps) on 16 vCPUs (AMD EPYC), summing to 32 s.", "r²SCAN single point with band energies, 2 runs (28 atoms, 24 k-points): 8 s (bands at 15 k-points) and 19 s (bands at 73 k-points) on 16 vCPUs (AMD EPYC).", "Together these used 19 vCPU-minutes."]}}